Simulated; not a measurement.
{"series": "Single impacts of O at 5 eV on a monolayer of MoS₂, along the normal", "what_changes": "the aim", "about": "These values are gathered from the members' own records, and the series may have further members that aren't given here. A pair of members is compared in the methods that have both. The methods disagree on it if two put it in opposite orders, each by more than any stated margin, and it's otherwise too close to tell if one is within that margin. Signs are counted likewise. A percentage is null where the mean size is within the margin. Agreement between methods doesn't show that they're right.", "quantities": [{"quantity": "the share of its energy that the projectile takes away, in %", "methods_and_checks": ["Each value is from one trajectory of a neutral atom into a slab at rest, by Born–Oppenheimer dynamics in VASP in the functional that is named. It hasn't been checked against measurements. The periodic cells are small, which can change what leaves and the damage. Such cells were tested against much larger ones with Ar, on a learned potential. Where either cell lost an atom off its top, both lost as many in about 70%. The counts of broken bonds differed by 28% of their mean. Bonds are judged by distance."], "members": [{"member": "a point 0.1 Å from the highest Mo atom", "note": "In r²SCAN: The O stays, and once relaxed lies 1.4 Å above the host's top, bonded to 1 S (1.48 Å). Nothing leaves within 565 fs. Once relaxed, the slab's remaining atoms are within 0.1 Å of their places, and no bond between them is broken or new. Its own record lists a doubt.", "r²SCAN": 0.0}, {"member": "point 1 of an evenly scattered sequence", "note": "In r²SCAN: The O stays, and once relaxed lies 0.6 Å beneath the host's top, bonded to 3 Mo (2.05 to 2.06 Å). Nothing leaves within 292 fs. Once relaxed, atoms of the slab that have moved by over 1 Å: 1 S (it began level with the host's top). The furthest move is 3.61 Å. Bonds between its remaining atoms that are broken: 3 Mo–S. New ones: 1 S–S (1.93 Å).", "r²SCAN": 0.0}]}, {"quantity": "the projectile's greatest depth beneath the host's highest atom, in Å", "methods_and_checks": ["Each value is from one trajectory of a neutral atom into a slab at rest, by Born–Oppenheimer dynamics in VASP in the functional that is named. It hasn't been checked against measurements."], "members": [{"member": "a point 0.1 Å from the highest Mo atom", "note": "Its own record lists a doubt.", "r²SCAN": -0.02}, {"member": "point 1 of an evenly scattered sequence", "r²SCAN": 0.78}]}, {"quantity": "the greatest kinetic energy of any of the slab's atoms, in eV", "methods_and_checks": ["Each value is from one trajectory of a neutral atom into a slab at rest, by Born–Oppenheimer dynamics in VASP in the functional that is named. It hasn't been checked against measurements."], "members": [{"member": "a point 0.1 Å from the highest Mo atom", "note": "Its own record lists a doubt.", "r²SCAN": 3.35}, {"member": "point 1 of an evenly scattered sequence", "r²SCAN": 2.19}]}, {"quantity": "the potential energy at the step with the greatest force on the projectile, in eV", "methods_and_checks": ["Single points in VASP on structures from one r²SCAN trajectory for each member, counted from the slab at rest and the projectile far away. All the methods share those structures, and what an impact leaves is partly chance, so their agreement doesn't make a jump between members a trend. No such energy has been checked against a measurement."], "members": [{"member": "a point 0.1 Å from the highest Mo atom", "note": "Its own record lists a doubt.", "r²SCAN": 1.83, "r²SCAN+rVV10": 1.76, "PBEsol": 0.97, "RPBE": 2.13}, {"member": "point 1 of an evenly scattered sequence", "r²SCAN": 3.2, "r²SCAN+rVV10": 3.09, "PBEsol": 2.16, "RPBE": 3.5, "HSE06": 3.48}], "agreement": {"margin": 0.2, "all methods": {"on_each_member's_sign": {"agree": 2, "disagree": 0}, "on_each_pair's_order": {"agree": 1, "disagree": 0}}, "r²SCAN+rVV10 against r²SCAN": {"on_each_member's_sign": {"agree": 2, "disagree": 0}, "on_each_pair's_order": {"agree": 1, "disagree": 0}, "mean_difference": -0.09, "mean_absolute_difference_as_percent_of_the_mean_size": 3.6, "mean_absolute_difference_in_changes_between_members_as_percent_of_their_mean_size": 2.9}, "PBEsol against r²SCAN": {"on_each_member's_sign": {"agree": 2, "disagree": 0}, "on_each_pair's_order": {"agree": 1, "disagree": 0}, "mean_difference": -0.95, "mean_absolute_difference_as_percent_of_the_mean_size": 37.8, "mean_absolute_difference_in_changes_between_members_as_percent_of_their_mean_size": 13.1}, "RPBE against r²SCAN": {"on_each_member's_sign": {"agree": 2, "disagree": 0}, "on_each_pair's_order": {"agree": 1, "disagree": 0}, "mean_difference": 0.3, "mean_absolute_difference_as_percent_of_the_mean_size": 11.9, "mean_absolute_difference_in_changes_between_members_as_percent_of_their_mean_size": 0.0}}}, {"quantity": "the lasting energy of the relaxed slab and of all that left it, in eV", "methods_and_checks": ["Single points in VASP on structures from one r²SCAN trajectory for each member, counted from the slab at rest and the projectile far away. All the methods share those structures, and what an impact leaves is partly chance, so their agreement doesn't make a jump between members a trend. No such energy has been checked against a measurement. The periodic cells are small, which can change what leaves and the damage. Such cells were tested against much larger ones with Ar, on a learned potential. Where either cell lost an atom off its top, both lost as many in about 70%. The counts of broken bonds differed by 28% of their mean. Bonds are judged by distance."], "members": [{"member": "a point 0.1 Å from the highest Mo atom", "note": "One k-point couples the damage to its periodic images, so each method's value includes +0.00 eV, by which a shifted 2×2 mesh changes r²SCAN's on the same structures. Its own record lists a doubt.", "r²SCAN": -3.27, "r²SCAN+rVV10": -3.35, "PBEsol": -3.99, "RPBE": -3.12}, {"member": "point 1 of an evenly scattered sequence", "note": "One k-point couples the damage to its periodic images, so each method's value includes +0.00 eV, by which a shifted 2×2 mesh changes r²SCAN's on the same structures.", "r²SCAN": -3.02, "r²SCAN+rVV10": -3.08, "PBEsol": -3.44, "RPBE": -2.9}], "agreement": {"margin": 0.3, "all methods": {"on_each_member's_sign": {"agree": 2, "disagree": 0}, "on_each_pair's_order": {"agree": 0, "disagree": 0, "too_close_to_tell": 1}}, "r²SCAN+rVV10 against r²SCAN": {"on_each_member's_sign": {"agree": 2, "disagree": 0}, "on_each_pair's_order": {"agree": 0, "disagree": 0, "too_close_to_tell": 1}, "mean_difference": -0.07, "mean_absolute_difference_as_percent_of_the_mean_size": 2.2, "mean_absolute_difference_in_changes_between_members_as_percent_of_their_mean_size": null}, "PBEsol against r²SCAN": {"on_each_member's_sign": {"agree": 2, "disagree": 0}, "on_each_pair's_order": {"agree": 0, "disagree": 0, "too_close_to_tell": 1}, "mean_difference": -0.57, "mean_absolute_difference_as_percent_of_the_mean_size": 18.1, "mean_absolute_difference_in_changes_between_members_as_percent_of_their_mean_size": null}, "RPBE against r²SCAN": {"on_each_member's_sign": {"agree": 2, "disagree": 0}, "on_each_pair's_order": {"agree": 0, "disagree": 0, "too_close_to_tell": 1}, "mean_difference": 0.135, "mean_absolute_difference_as_percent_of_the_mean_size": 4.3, "mean_absolute_difference_in_changes_between_members_as_percent_of_their_mean_size": null}}}]}